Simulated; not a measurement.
{"material": "amorphous SiO₂/largely crystalline HfO₂ with an oxide layer of 75% Sn and 25% Li", "family": "dipole layers between amorphous silica and largely crystalline hafnia", "design": {"dopant": "Sn", "codopant": "Li", "share": 25}, "added_cations_1e14_per_cm2": {"Li": 1.81, "Sn": 5.44}, "method": "Learned potentials made this structure. NEP89 quenched the two films, and PET-MAD relaxed them, and then, with every mass set to 25 u, melted the middle of the stack at 5000 K, held it at 3200 K for 4.5 ps, cooled it to 1400 K in 9 ps and then to 100 K, and relaxed it. r²SCAN at 500 eV (PAW, Γ point, dipole correction) then relaxed it for up to 12 steps, towards 0.12 eV/Å. Atoms tagged 0 stayed where the potentials put them, and those tagged 2 moved as one body. The undoped stacks' and crystalline oxides' values were calculated beforehand in the DFT code, with the same PAW files. A threshold shift is the vacuum step of a blank, which is the same stack with a layer of HfO₂, less this stack's.", "check_against_measurements": "This method missed its check: for six elements, differences between mean shifts were 0.32 V off, where 0.25 was allowed and predicting no change gives 0.44. That supports a large change's direction, and not its size. The other quantities are unchecked. No measured shift was compared for Li. No measured shift was compared for Sn.", "limits": "There is no silicon channel, gate metal or fixed charge, and the layer was put at the interface by hand. The potentials have no explicit long-range electrostatics. PET-MAD's energies favour large dipoles more than r²SCAN's do, so it probably exaggerates differences between layers. The slab's free faces can set its gap. The melt's height is fixed by an assumed volume for each oxide, which the added thickness mostly repeats.", "note": "This is one small glass. Its step scatters from glass to glass by 0.6 to 1.2 V, depending on the layer, so only the mean of many is a prediction. A state's shares are as the DFT code divides it among the atoms, and another division would give other shares.", "zero_of_the_shifts": "The blank only adds HfO₂ to HfO₂, which should shift nothing, yet its vacuum step lies 0.26 ± 0.05 V from that of the stack with no layer, for an unknown cause. So the zero of these shifts is unsure by about that much, and those from the blank were mostly more negative than the measured ones.", "threshold_shift_of_all_cells_V": {"mean": -0.307, "standard_error": 0.076, "cells": 122, "mean_from_the_stack_with_no_layer": -0.059}, "r2SCAN": {"vacuum_step_hafnia_less_silica_eV": -1.298, "slab_gap_eV": 2.675, "highest_filled_state_shares": {"Si": 0.0, "O": 0.95, "Hf": 0.05, "Sn": 0.0, "Li": 0.0}, "lowest_empty_state_shares": {"Si": 0.01, "O": 0.58, "Hf": 0.09, "Sn": 0.31, "Li": 0.0}, "threshold_shift_V": -0.307, "largest_force_left_eV_per_angstrom": 0.078, "dopants": {"Li": {"effective_coordination_number": 3.57, "oxygen_bond_angstrom": 2.003, "share_of_its_oxygens_on_Si": 0.43, "share_of_its_oxygens_on_Hf": 0.86}, "Sn": {"effective_coordination_number": 5.14, "oxygen_bond_angstrom": 2.046, "share_of_its_oxygens_on_Si": 0.24, "share_of_its_oxygens_on_Hf": 0.72}}, "Si_O_Si_bridges": 43, "oxygens_on_one_Si": 10, "O_O_bonds": 0}, "structure_from_the_learned_potentials": {"cell_angstrom": [10.5, 10.5, 29.0], "elements": "Si Si O O Si O O Si O Si Si Si O O O O Si Si O O O O Si O O O O O Si O Si O O O O O Si O Si O Si O O O O O O O O O Si O Si Si Si Si O Si O O O O O Si Si O O O O O O Si O Hf O Hf O O O O O O O O O Hf O Hf Hf O O O O O O Hf Hf O Hf Hf O O O O O O Hf Hf O Hf Hf Hf O O Hf O Hf O O Hf O Hf O O Hf Hf O Hf O O O O O O Hf O O O O Hf O Hf O O O O O Sn Sn O O O Li Sn O O O Li Sn Sn Sn O O O O", "tags": "011000010001101000101101010110100101011010111000000101110001111011010101222121111121211212211212111121122221112122212222222212112221112211221111111111111111111111111", "positions_angstrom": [[4.136, 7.156, 6.449], [7.014, 9.501, 11.892], [5.903, 1.946, 13.063], [8.192, 3.64, 8.767], [0.783, 10.255, 6.101], [3.46, 0.611, 9.133], [5.888, 6.121, 8.667], [3.704, 6.607, 11.646], [10.328, 5.417, 8.046], [1.398, 2.364, 6.594], [1.23, 7.497, 6.02], [4.794, 5.192, 13.863], [7.554, 8.137, 11.142], [1.045, 3.868, 6.17], [2.672, 2.917, 10.245], [9.166, 0.664, 8.966], [3.33, 0.616, 7.526], [4.938, 7.411, 9.064], [4.365, 6.567, 13.12], [4.761, 0.127, 6.986], [6.296, 0.219, 11.066], [6.25, 4.818, 13.391], [5.347, 4.935, 7.645], [3.738, 0.985, 11.647], [4.253, 4.158, 8.555], [5.954, 9.163, 13.093], [7.31, 9.97, 7.202], [1.053, 6.203, 10.099], [8.81, 7.13, 10.78], [4.71, 5.647, 6.33], [8.663, 3.873, 10.33], [0.608, 2.029, 7.975], [0.932, 1.259, 5.465], [1.113, 0.876, 10.321], [3.703, 7.352, 8.008], [3.815, 5.104, 11.025], [5.804, 9.42, 7.27], [5.259, 2.795, 10.602], [5.709, 9.716, 14.592], [8.168, 1.87, 6.82], [10.446, 1.638, 9.415], [9.794, 10.191, 6.697], [9.83, 10.213, 14.981], [7.943, 3.26, 11.634], [2.25, 7.231, 12.006], [0.265, 6.257, 5.577], [1.03, 7.616, 7.649], [5.348, 8.243, 6.202], [2.071, 10.156, 7.119], [5.714, 8.797, 8.774], [7.937, 3.423, 7.194], [10.057, 2.982, 10.246], [8.584, 0.428, 7.444], [2.697, 1.294, 10.394], [4.038, 3.774, 10.111], [0.877, 6.411, 11.718], [6.418, 3.913, 7.017], [10.377, 4.962, 6.483], [2.784, 7.264, 5.592], [4.488, 7.538, 10.602], [9.987, 7.245, 11.929], [8.8, 1.794, 14.171], [8.59, 5.519, 10.585], [0.256, 6.779, 8.814], [5.349, 1.483, 11.603], [5.623, 8.424, 15.579], [2.973, 2.084, 6.896], [9.483, 7.633, 9.372], [0.846, 8.879, 5.25], [0.924, 5.09, 12.651], [8.918, 4.305, 6.239], [8.538, 0.187, 14.134], [3.61, 0.197, 23.686], [10.23, 7.195, 22.223], [6.096, 1.946, 21.923], [8.548, 5.543, 19.548], [6.093, 5.444, 21.93], [10.067, 7.112, 20.051], [7.306, 6.385, 16.393], [7.381, 1.627, 18.987], [7.692, 7.476, 19.086], [5.422, 0.228, 17.41], [0.844, 8.943, 21.93], [4.977, 7.15, 20.175], [0.842, 5.446, 21.936], [6.006, 4.557, 16.9], [9.097, 1.831, 17.059], [2.317, 1.946, 23.315], [5.228, 1.879, 19.392], [8.858, 3.694, 23.691], [8.819, 1.95, 21.727], [8.002, 9.647, 17.735], [9.997, 0.198, 19.955], [3.572, 1.952, 21.731], [4.965, 10.498, 20.12], [10.229, 3.695, 22.22], [2.294, 3.316, 17.639], [7.062, 4.801, 18.566], [1.016, 6.572, 18.538], [9.421, 2.018, 19.188], [6.094, 8.944, 21.927], [0.119, 8.472, 17.946], [9.598, 3.822, 20.011], [3.57, 8.943, 21.734], [3.608, 3.695, 23.689], [8.816, 5.444, 21.734], [2.316, 5.444, 23.319], [3.736, 7.258, 16.245], [4.79, 5.675, 15.433], [9.181, 8.904, 19.336], [2.315, 8.944, 23.318], [3.465, 0.426, 16.698], [8.858, 0.198, 23.681], [8.857, 7.195, 23.693], [7.565, 8.943, 23.315], [2.543, 7.26, 19.598], [10.233, 0.195, 22.214], [6.417, 3.694, 23.74], [3.567, 5.444, 21.733], [7.566, 1.946, 23.311], [3.607, 7.194, 23.688], [4.982, 0.196, 22.216], [6.419, 0.197, 23.741], [1.167, 3.693, 23.747], [3.846, 5.507, 19.65], [7.564, 5.444, 23.318], [4.169, 4.936, 17.728], [7.027, 1.378, 16.944], [1.17, 0.196, 23.741], [1.167, 7.197, 23.75], [6.416, 7.196, 23.743], [6.813, 3.106, 15.589], [9.742, 5.628, 17.811], [0.792, 2.296, 18.432], [4.979, 3.695, 22.215], [8.819, 8.941, 21.732], [4.847, 3.744, 20.132], [3.169, 2.314, 16.046], [0.845, 1.947, 21.927], [4.979, 7.193, 22.217], [1.269, 0.41, 16.429], [1.628, 3.909, 14.071], [4.782, 7.837, 17.84], [1.966, 4.816, 19.068], [7.155, 10.488, 15.062], [9.076, 4.464, 14.524], [1.023, 2.124, 13.874], [7.507, 3.316, 13.593], [3.891, 8.817, 19.602], [3.379, 1.847, 18.553], [0.928, 3.755, 16.019], [10.195, 7.431, 15.246], [4.342, 2.093, 14.335], [0.666, 8.985, 16.047], [2.684, 8.87, 15.681], [1.989, 6.561, 16.802], [3.615, 4.048, 13.79], [1.815, 0.821, 19.159], [0.025, 1.798, 15.61], [6.742, 8.151, 17.353], [9.197, 5.866, 15.863], [8.343, 10.07, 12.678], [2.768, 9.819, 18.356], [5.651, 2.734, 17.612], [4.501, 0.224, 14.86]]}, "structure_after_r2SCAN": {"cell_angstrom": [10.5, 10.5, 29.0], "elements": "Si Si O O Si O O Si O Si Si Si O O O O Si Si O O O O Si O O O O O Si O Si O O O O O Si O Si O Si O O O O O O O O O Si O Si Si Si Si O Si O O O O O Si Si O O O O O O Si O Hf O Hf O O O O O O O O O Hf O Hf Hf O O O O O O Hf Hf O Hf Hf O O O O O O Hf Hf O Hf Hf Hf O O Hf O Hf O O Hf O Hf O O Hf Hf O Hf O O O O O O Hf O O O O Hf O Hf O O O O O Sn Sn O O O Li Sn O O O Li Sn Sn Sn O O O O", "tags": "011000010001101000101101010110100101011010111000000101110001111011010101222121111121211212211212111121122221112122212222222212112221112211221111111111111111111111111", "positions_angstrom": [[4.136, 7.156, 6.449], [6.919, 9.374, 11.592], [5.909, 1.719, 12.922], [8.192, 3.64, 8.767], [0.783, 10.255, 6.101], [3.46, 0.611, 9.133], [5.888, 6.121, 8.667], [3.645, 6.568, 11.643], [10.328, 5.417, 8.046], [1.398, 2.364, 6.594], [1.23, 7.497, 6.02], [4.71, 4.854, 13.666], [7.454, 7.974, 10.93], [1.045, 3.868, 6.17], [2.637, 2.888, 10.239], [9.166, 0.664, 8.966], [3.33, 0.616, 7.526], [4.938, 7.411, 9.064], [4.199, 6.365, 13.187], [4.761, 0.127, 6.986], [6.206, 0.127, 10.814], [6.15, 4.569, 13.106], [5.347, 4.935, 7.645], [3.702, 0.932, 11.626], [4.253, 4.158, 8.555], [5.865, 8.964, 12.76], [7.31, 9.97, 7.202], [1.065, 6.215, 10.088], [8.784, 7.044, 10.721], [4.71, 5.647, 6.33], [8.684, 3.808, 10.303], [0.608, 2.029, 7.975], [0.932, 1.259, 5.465], [1.094, 0.823, 10.304], [3.703, 7.352, 8.008], [3.785, 5.072, 11.013], [5.804, 9.42, 7.27], [5.214, 2.738, 10.541], [5.686, 9.428, 14.288], [8.168, 1.87, 6.82], [10.452, 1.619, 9.406], [9.794, 10.191, 6.697], [9.808, 9.873, 14.591], [7.899, 3.067, 11.481], [2.213, 7.241, 12.002], [0.265, 6.257, 5.577], [1.03, 7.616, 7.649], [5.348, 8.243, 6.202], [2.071, 10.156, 7.119], [5.714, 8.797, 8.774], [7.937, 3.423, 7.194], [10.103, 2.974, 10.229], [8.584, 0.428, 7.444], [2.662, 1.262, 10.383], [4.005, 3.743, 10.092], [0.845, 6.399, 11.702], [6.418, 3.913, 7.017], [10.377, 4.962, 6.483], [2.784, 7.264, 5.592], [4.469, 7.493, 10.613], [9.939, 7.216, 11.886], [8.772, 1.523, 13.949], [8.61, 5.429, 10.608], [0.256, 6.779, 8.814], [5.322, 1.376, 11.457], [5.603, 8.086, 15.2], [2.973, 2.084, 6.896], [9.458, 7.588, 9.337], [0.846, 8.879, 5.25], [0.928, 5.051, 12.581], [8.918, 4.305, 6.239], [8.512, -0.069, 13.821], [3.542, -0.292, 23.312], [10.162, 6.706, 21.849], [6.028, 1.457, 21.548], [8.504, 5.096, 19.204], [6.025, 4.956, 21.556], [10.016, 6.656, 19.666], [7.209, 6.006, 16.09], [7.31, 1.156, 18.679], [7.616, 7.039, 18.742], [5.382, -0.268, 17.074], [0.776, 8.454, 21.556], [4.886, 6.659, 19.776], [0.774, 4.957, 21.562], [5.901, 4.101, 16.671], [9.054, 1.389, 16.76], [2.249, 1.457, 22.94], [5.156, 1.395, 19.054], [8.79, 3.205, 23.317], [8.751, 1.462, 21.353], [7.938, 9.206, 17.382], [9.947, -0.283, 19.6], [3.504, 1.463, 21.356], [4.882, 9.994, 19.746], [10.161, 3.206, 21.846], [2.253, 2.878, 17.339], [6.968, 4.359, 18.302], [0.974, 6.175, 18.089], [9.368, 1.552, 18.873], [6.026, 8.455, 21.553], [0.055, 8.068, 17.57], [9.524, 3.365, 19.65], [3.502, 8.454, 21.36], [3.54, 3.206, 23.315], [8.748, 4.955, 21.36], [2.248, 4.955, 22.945], [3.693, 6.984, 15.653], [4.736, 5.212, 15.26], [9.118, 8.444, 18.988], [2.247, 8.455, 22.944], [3.407, 0.043, 16.359], [8.79, -0.291, 23.307], [8.789, 6.706, 23.319], [7.497, 8.454, 22.941], [2.442, 6.809, 19.249], [10.165, -0.294, 21.84], [6.349, 3.205, 23.366], [3.499, 4.955, 21.359], [7.498, 1.457, 22.937], [3.539, 6.705, 23.314], [4.914, -0.293, 21.842], [6.351, -0.292, 23.366], [1.099, 3.204, 23.372], [3.71, 5.027, 19.301], [7.496, 4.955, 22.944], [4.015, 4.253, 17.463], [6.992, 0.93, 16.656], [1.102, -0.293, 23.367], [1.099, 6.708, 23.376], [6.348, 6.707, 23.369], [6.865, 2.821, 15.372], [9.672, 5.214, 17.445], [0.732, 1.854, 18.15], [4.911, 3.206, 21.841], [8.751, 8.452, 21.358], [4.746, 3.251, 19.783], [3.05, 1.927, 15.682], [0.777, 1.458, 21.553], [4.911, 6.704, 21.843], [1.185, 0.062, 16.144], [1.534, 3.645, 13.847], [4.665, 7.337, 17.388], [1.817, 4.413, 18.705], [7.14, 10.16, 14.746], [9.053, 4.226, 14.157], [0.934, 1.874, 13.546], [7.463, 3.089, 13.413], [3.81, 8.326, 19.203], [3.312, 1.333, 18.172], [0.836, 3.398, 15.768], [10.144, 7.085, 14.936], [4.111, 1.712, 13.961], [0.584, 8.663, 15.697], [2.563, 8.585, 15.228], [2.048, 6.195, 16.39], [3.522, 3.744, 13.515], [1.678, 0.286, 18.714], [-0.015, 1.466, 15.31], [6.626, 7.743, 17.046], [9.085, 5.563, 15.547], [8.262, 9.933, 12.335], [2.701, 9.324, 17.944], [5.572, 2.225, 17.262], [4.468, -0.09, 14.558]]}, "run_times": ["melt and quench of 2 cells with the learned potential PET-MAD, 64 runs (165 atoms): 2,043 to 7,352 s each on 4 vCPUs (AMD EPYC, Intel Xeon).", "r²SCAN relaxation, 126 runs (165 atoms): 115 to 735 s each on 16 vCPUs (AMD EPYC, Intel Xeon).", "HSE06 single point, 3 runs (165 atoms): 440 to 572 s each on 16 vCPUs (AMD EPYC)."]}